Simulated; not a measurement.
{"formula": "PbLaFe2O6", "space_group": "Imm2", "property": "band gap", "method": {"name": "HSE06, without phonons or spin–orbit coupling", "program": "dft", "known_error": "In our tests HSE06 and r²SCAN disagreed on which magnets are half-metals, as on Co₂MnSi and Co₂FeSi, and we have no test of one spin's gap against measurement."}, "notes": ["HSE06 exaggerates a metal's splitting of the spins, and can make a half-metal of one that really has no such gap, or no moments.", "The calculation keeps the crystal's symmetry, so it could miss a gap that needs orbitals or charges to order, or atoms to pair.", "The remaining notes are on the crystal's structure and ground state.", "r²SCAN+U can choose the wrong magnetic order, or give one to a crystal that really has none."], "caution": "The crystal's structure or ground state is in some doubt; see the notes after the results.", "values": {"band_gap_eV": 0.0, "gap_of_one_spin_eV": 2.04, "sizes_of_the_largest_moments_within_atomic_spheres_μB": {"Fe": 3.8, "O": 0.14}}, "structure": {"cell": {"a": 5.519, "b": 7.779, "c": 5.566}, "sites": [["Pb", "2a", 0, 0, 0], ["La", "2b", 0, 0.5, 0.0095], ["Fe", "4d", 0, 0.2501, 0.5047], ["O", "2a", 0, 0, 0.4587], ["O", "2b", 0, 0.5, 0.5694], ["O", "8e", 0.2452, 0.2802, 0.25]], "relaxed_in": "r²SCAN+U (U = 2.5 eV on Fe)", "starting_structure": "a calculated one from the Alexandria database"}, "ground_state": {"method": "r²SCAN+U", "program": "dft", "energy_above_hull_meV_per_atom": 83, "band_gap_eV": 0.0, "band_gap_with_spin_orbit_eV": 0.0, "magnetic_order": "ferromagnetic", "kind_of_order_is_decided_in_this_method": false}, "notes_on_the_results": {"notes": ["It is a half-metal in HSE06: the minority spin has a gap of 2.04 eV, with the Fermi level about 0.5 eV above the gap's lower edge.", "In r²SCAN+U it is a half-metal too.", "The remaining notes are on the crystal's structure and ground state.", "The crystal's relaxation moved far from the starting structure.", "The crystal's relaxation began in space group Pmn2_1 with 20 atoms in the primitive cell, and ended within 0.03 Å of the higher symmetry of space group Imm2.", "The magnetic order is undecided, since the lowest states are too close to rank with confidence.", "The crystal comes out as a metal with its U, which suits insulators: a U favours moments, and an order of charges or orbitals that would open a gap can be missed."]}, "run_times": {"this_property": ["HSE06 single point with band energies, 2 runs (10 atoms, 5×5×5 k-mesh, bands at 6 k-points, spin-polarised): 98 s to 1.7 min each on 16 vCPUs (Intel Xeon).", "PBEsol+U single point, 2 runs (10 atoms, 3×3×3 k-mesh, spin-polarised): 4 s each on 4 vCPUs (AMD EPYC).", "PBEsol+U search for the lowest filling of the orbitals (10 atoms, 3×3×3 k-mesh, spin-polarised, light settings): 18 s on 4 vCPUs (AMD EPYC).", "Together these used 55 vCPU-minutes."]}}